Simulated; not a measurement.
{"formula": "KCl", "space_group": "Fm-3m", "property": "the elastic constants, and the bulk, shear and Young's moduli", "method": {"name": "small strains, starting from the crystal as relaxed in r²SCAN+D4", "program": "our DFT code", "run_in": "r²SCAN+D4", "as_run": ["Our DFT code strained the relaxed crystal, in r²SCAN+D4."], "in_general": "The cell is strained slightly along each independent direction, its atoms are relaxed, and the elastic constants are read from the stresses, in the ground state's own method and magnetic order. The moduli are Hill's means for a dense polycrystal at 0 K. They say how a perfect crystal gives at first, and nothing of when it yields or breaks. Our DFT code, VASP or ABINIT gives the forces and stresses, and our own scripts fit the constants to them. Outside our DFT code they also relax the atoms, and they correct VASP's stress for its cutoff."}, "notes": ["Our DFT code strained the relaxed crystal, in r²SCAN+D4."], "caution": "Some of these results are doubtful; see the notes after them.", "values": {"bulk_modulus_in_GPa": 20, "shear_modulus_in_GPa": 11, "Young's_modulus_in_GPa": 27}, "structure": {"cell": {"a": 6.269}, "sites": [["K", "4a", 0, 0, 0], ["Cl", "4b", 0.5, 0.5, 0.5]], "relaxed_in": "r²SCAN+D4", "starting_structure": "a measured one from the Crystallography Open Database"}, "notes_on_the_results": {"notes": ["Elastic constants in GPa (atoms relaxed under strains of about 1%): C₁₁ = 48.4, C₁₂ = 5.7, C₄₄ = 6.4.", "A polycrystal, by Hill's mean: bulk modulus 19.9 GPa, shear modulus 10.7 GPa, Young's modulus 27.2 GPa, Poisson's ratio 0.27. The crystal is so anisotropic that the mean is only a rough guide, since Reuss's and Voigt's bounds put the shear modulus between 8.9 and 12.4 GPa.", "A scan of these strained cells with the program dftd4 found no sharp step in D4."]}, "run_times": {"this_calculation": ["Our DFT code, r²SCAN+D4 relaxation in a fixed cell for the elastic constants, 3 runs (2 atoms, 7×7×7 k-mesh, 1 step): 2 to 8 s each on 4 vCPUs, summing to 17 s.", "dftd4, D4 dispersion coefficients under strain (2 atoms): 1 s on 4 vCPUs (Intel Xeon).", "Together these used 72 vCPU-seconds."]}}